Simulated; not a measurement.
{"formula": "Si2(CN2)N2", "space_group": "Aea2", "property": "elastic stiffness", "method": {"name": "r²SCAN, from the stresses under strains of about 1% with the atoms relaxed, at 0 K", "program": "dft", "known_error": "In our tests of r²SCAN on semiconductors and insulators without moments, the bulk modulus was typically 6% from the measured one (167 crystals), and the shear modulus 4%, mostly too high (57)."}, "notes": ["The constants are the independent ones, in Voigt's notation, with x along a and y in the plane of a and b.", "The remaining notes are on the crystal's structure and ground state.", "The gap in r²SCAN is typically 20 to 30% too narrow, by our tests."], "values": {"bulk_modulus_GPa": null, "shear_modulus_GPa": null, "young_modulus_GPa": null, "poisson_ratio": null, "elastically_stable": false, "elastic_constants_GPa": {"C11": 174, "C12": 113, "C13": 25.5, "C22": 471, "C23": 59.7, "C33": 217, "C44": -8.0, "C55": 88.2, "C66": -8.0}, "density_g_per_cm3": 2.23}, "structure": {"cell": {"a": 5.469, "b": 13.925, "c": 4.85}, "sites": [["Si", "8b", 0.0971, 0.2023, 0], ["C", "4a", 0, 0, 0.0488], ["N", "8b", 0.0289, 0.0856, 0.0552], ["N", "8b", 0.1257, 0.2281, 0.6544]], "relaxed_in": "r²SCAN", "starting_structure": "a calculated one from the Materials Project"}, "ground_state": {"method": "r²SCAN", "program": "dft", "energy_above_hull_meV_per_atom": 85, "magnetic_order": "none"}, "notes_on_the_results": {"notes": ["The crystal is mechanically unstable, and has no moduli: the strain ε₆ lowers its energy."]}, "run_times": {"this_property": ["r²SCAN relaxation in a fixed cell for the elastic constants, 7 runs (14 atoms, 120 k-points): from 11 s (6 steps) to 49 s (7 steps) on 16 vCPUs, summing to 4.0 min."]}}